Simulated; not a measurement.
{"formula": "Cs2RhAgH6", "space_group": "P-3m1", "property": "relaxed structure and formation energy", "method": {"name": "r²SCAN", "program": "dft", "known_error": "On compounds other than oxides and halides in our tests, it missed measured formation enthalpies by 0.06 eV per atom and volumes by 1.6% on average. Its competing phases and elements may have used any of our builds. Put on one zero, their energies agreed within 0.13 meV per atom in nine of ten, but about one magnetic run in fifty ended in another state."}, "notes": ["A learned potential took the relaxation's first steps, and DFT finished it. No distortion of lower symmetry was looked for, except any that an order of spins or orbitals brings, so the crystal may be unstable against one.", "The hull is built from a list of measured and predicted phases of these elements, in the same method. Most of those were relaxed by a learned potential and then loosely by DFT, which in a few left the potential's cell as it was.", "In our tests the cohesive energies of 22 transition metals missed by 0.4 eV per atom on average, and a compound carries its elements' errors in proportion.", "The formation energy leaves out zero-point energy, which matters with so much hydrogen.", "The formation energy is relative to bcc Cs, fcc Rh, fcc Ag and H₂ molecules.", "Our list of phases has no other structure of this formula, so none was compared.", "The gap in r²SCAN is typically 20 to 30% too narrow, by our tests."], "values": {"formation_energy_eV_per_atom": -0.304, "energy_above_hull_meV_per_atom": 0, "cohesive_energy_eV_per_atom": 2.67, "band_gap_eV": 3.03, "gap_is_direct": true, "least_direct_gap_eV": 3.03, "density_g_per_cm3": 4.44, "volume_Å3_per_atom": 18.05, "magnetic_order": "none", "dimensions_of_bonding": 3, "is_polar": false, "nearest_neighbours_Å": {"Rh–H": 1.67, "Ag–H": 2.2, "Cs–H": 3.19}, "neighbours": {"Cs": "12 H (6 at 3.19, 3 at 3.22 and 3 at 3.74 Å) [distorted CsH₁₂ anticuboctahedron]", "Rh": "6 H at 1.67 Å and 2 Ag at 2.65 Å (Ag–Rh–Ag 180°) [RhH₆ octahedron]", "Ag": "6 H at 2.20 Å and 2 Rh at 2.65 Å (Rh–Ag–Rh 180°)", "H": "1 Rh at 1.67 Å, 1 Ag at 2.20 Å and 4 Cs (2 at 3.19, 1 at 3.22 and 1 at 3.74 Å)"}, "shortest_distances_of_other_pairs_Å": {"Cs–Ag": 3.84, "Cs–Rh": 3.87}, "lowest_mixture_of_other_formulas": [{"formula": "Cs5Rh2H13", "space_group": "Amm2", "share_of_atoms": 0.5, "formation_energy_eV_per_atom": -0.353, "structure_is_from": "our own calculations"}, {"formula": "Cs3Rh2H9", "space_group": "P6_3/mmc", "share_of_atoms": 0.35, "formation_energy_eV_per_atom": -0.351, "structure_is_from": "Alexandria"}, {"formula": "Ag", "share_of_atoms": 0.1}, {"formula": "H2", "share_of_atoms": 0.05}], "energy_above_that_mixture_meV_per_atom": -5}, "structure": {"cell": {"a": 6.267, "c": 5.307}, "sites": [["Cs", "2d", "1/3", "2/3", 0.2577], ["Rh", "1a", 0, 0, 0], ["Ag", "1b", 0, 0, 0.5], ["H", "6i", 0.1272, 0.8728, 0.8217]], "relaxed_in": "r²SCAN", "before_relaxation": {"source": "a calculated one from the Alexandria database", "space_group": "P-3m1", "cell": {"a": 6.257, "c": 5.344}, "sites": [["Cs", "2d", "1/3", "2/3", 0.25], ["Rh", "1a", 0, 0, 0], ["Ag", "1b", 0, 0, 0.5], ["H", "6i", 0.1277, 0.8723, 0.819]]}}, "notes_on_the_results": {"notes": ["Through its 6 H, Rh shares faces with 2 Ag. Through its 6 H, Ag shares faces with 2 Rh. That count leaves out Cs.", "The relaxed crystal is itself among the listed phases, one from Alexandria.", "No moments survive from a start with parallel spins.", "The band gap is direct, at L."]}, "run_times": {"relaxation_and_ground_state": ["The learned potential PET-MAD, first guess at the structure, which DFT may not use (10 atoms): 13 s on 4 vCPUs (Intel Xeon).", "r²SCAN single point, 2 runs (10 atoms): 4 s (243 k-points) and 5 s (80 k-points, spin-polarised) on 4 vCPUs (AMD EPYC).", "r²SCAN relaxation (10 atoms, 80 k-points, 5 steps): 5 s on 4 vCPUs (AMD EPYC).", "r²SCAN single point with band energies, 2 runs (10 atoms, 80 k-points): 4 s (bands at 16 k-points) and 5 s (bands at 52 k-points) on 4 vCPUs (AMD EPYC).", "Together these used 2.4 vCPU-minutes."]}}